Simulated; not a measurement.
{"fragment": "TaF", "formula": "TaF", "covered_by": "Si*, 24 in the cell, or 15.7 a nm²", "face": "TaSi₂(10-12)", "about": "Part of a network of reactions for the thermal atomic layer deposition of TaSi2 on itself. The slab was cut from the crystal at rev-vdW-DF2's lattice (a = 4.800, c = 6.586 Å), and is 7.6 Å thick, with its lowest 52% of atoms held and Si outermost. In rev-vdW-DF2 it had the lowest surface energy of 24 endings of 6 low-index faces that aren't polar, each in its smallest cell, at chemical potentials midway between those of the film's equilibria with its two neighbouring solids. In rev-vdW-DF2's tests of this slab with Cl, CO and an adatom, a finer k-mesh than the energies' moved an energy of adsorption by up to 0.009 eV (0.6%), a wider cell (where the site was the same) by 0.01 eV (0.7%), and more held layers by 0.06 eV (3.8%), where the percentages are of those energies' mean size.", "method": "Plane-wave PAW DFT in our DFT code. rev-vdW-DF2 made the structures and vibrations, from starts that learned potentials proposed, and r²SCAN+rVV10, optB88-vdW and RPBE are single points on those structures. optB88-vdW is close kin to rev-vdW-DF2, so their agreement shows little. RPBE has no dispersion, so it binds large fragments too weakly, to the slab and to each other. A star marks what is adsorbed. Energies are electronic, with no zero-point energy unless they say so. PET-MAD ran with D3 dispersion. The slab is Ta27Si60, with its lowest 45 atoms held, in a cell of 1.53 nm² by 25 Å, with a dipole correction. Its k-mesh is 2×2 shifted for structures and 3×3 shifted for energies, which are extrapolated from a Gaussian smearing of 0.2 eV. Each energy had a search for lower electronic states. rev-vdW-DF2's also tested for a magnet, and the other methods have spin only where it found one. In a bond or a structure the slab's atoms are marked (s) and the layer's (l), and z is from the slab's highest atom under the layer alone. Atoms count as bonded within 1.22 times the sum of their covalent radii plus 0.1 Å, and hollows of different stacking aren't told apart. Wavenumbers are with the slab held still, so by the reduced mass the stretch of a bond to one of its atoms is too low, by up to about half where that atom is much the lighter. The layer is held still too, so the stretch of a heavy atom's bond to one of its light atoms can be several times too low. The layer serves as the surface. Its atoms stay near their places in the lowest arrangement found in which all touch the slab, and none of the slab's moves by over about 1.8 Å. Each energy is taken against that layer alone. Whatever the equation names is added to the whole layer. Whether such a layer would form, or last at a process's temperature, isn't tested here.", "the_layer_alone_in_rev-vdW-DF2": {"copies_by_their_bonds": {"Si to 1 Si": 7, "Si to 1 Si and 1 Ta": 4, "Si to 2 Si and 1 Ta": 4, "Si to 3 Si and 1 Ta": 3, "no bond to the slab": 2, "Si to 1 Si and 2 Ta": 2, "Si to 3 Si and 2 Ta": 1, "Si to 2 Si and 2 Ta": 1}, "contacts_of_bonding_length_between_copies": {"Si–Si": 36}, "it_rebuilds_the_face": "It moves atoms of the slab by up to about 1.6 Å."}, "known_errors": ["Against 9 binding energies of H, O and small molecules on Ru, Rh and Ir, derived from measurements, the mean absolute error was 0.33 eV (29% of the mean size) in rev-vdW-DF2, 0.49 (43%) in r²SCAN+rVV10, 0.33 (29%) in optB88-vdW and 0.29 (25%) in RPBE. In rev-vdW-DF2, all of them were too strong. RPBE's error is mostly that of NH₃ and two alkanes, which it binds too weakly or not at all. In rev-vdW-DF2, 7 differences between them of over 0.2 eV (0.61 on average) were 25% off, and 100% had the right sign. So rev-vdW-DF2 missed our pass mark (0.2 eV and 25%, with differences under 50% off and 85% right in sign). Trends between faces are barely tested. No measured case had a halogen, a precursor or a large ligand, or was on Mo or a compound.", "In all 26 whole reactions that were checked against tabulated enthalpies (of metal halides, carbonyls and RuO₄), all four methods put the way from the gaseous precursor to the film too far uphill, by a mean 1.6 to 1.9 eV a molecule (47% to 57% of the mean size). Their spread doesn't show this error, and how it's shared among the steps is unknown.", "That check is of clean faces. Among spectators only two values were checked, water's binding among O on Ru and CO's barrier to burning among O on Rh (with 0.44 of a layer, against the measured 0.5), and the mean absolute error was 0.18 eV (20% of the mean size) in rev-vdW-DF2, 0.33 (37%) in r²SCAN+rVV10, 0.18 (21%) in optB88-vdW and 0.27 (30%) in RPBE. These are too few for a pass.", "A lower arrangement may exist. A fragment that is no step's reactant has seldom had such a start.", "Of 161 random states and tops on covered faces, a search twice as long from another seed found one lower by over 0.1 eV for 29 (18%), by 1.12 eV at most, and only a higher one for 25. It found one for 1 of the 2 that had none.", "In 14 random cases with no spin in the narrower cells, VASP's r²SCAN+rVV10 gave the saddles' heights over their two ends within 0.008 eV of this program's on average (1.0% of their mean size), and 0.04 eV at worst."], "search": "The learned potential PET-MAD relaxed 40 starts, and then 16 changes to the lowest. Another learned potential relaxed the lowest again, with more starts. DFT relaxed 5 of the proposed structures.", "reaction": "Ta(solid) + HF(g) → TaF* + 0.5 H2(g)", "its_energy_eV": {"covered": {"rev-vdW-DF2": -2.17, "r²SCAN+rVV10": -2.45, "optB88-vdW": -2.23, "RPBE": -2.0, "range": "0.45 eV, 20% of their mean size (0.28 eV without RPBE)", "signs": "agree"}, "clean": {"rev-vdW-DF2": -1.62, "r²SCAN+rVV10": -1.83, "optB88-vdW": -1.65, "RPBE": -1.65}}, "rise_from_the_clean_face_eV": {"rev-vdW-DF2": -0.56, "r²SCAN+rVV10": -0.62, "optB88-vdW": -0.58, "RPBE": -0.35, "range": "0.27 eV, 51% of their mean size (0.06 eV without RPBE)", "signs": "agree"}, "in_rev-vdW-DF2": {"bonded": "Ta to 7 Si and 1 Ta", "bonded_on_the_clean_face": "Ta to 5 Si and 2 Ta", "bonds_to_the_slab_Å": {"Ta1–Si(l)": [2.52, 2.58, 2.58, 2.67, 2.75], "Ta1–Si(s)": [2.66, 2.9], "Ta1–Ta(s)": [3.33]}, "own_bonds_Å": {"Ta1–F2": 1.91}, "bader_charge_e": 0.63, "bader_charges_e": {"Ta1": 1.3, "F2": -0.67}, "work_function_eV": {"the_layer_alone": 4.69, "with_it": 4.8}, "wavenumbers_cm-1": "89 111 134 155 173 588", "structure_Å": "Ta1 0.00 0.00 1.34; F2 -0.52 0.76 3.01; Ta(s) -0.56 -1.24 -1.69; Si(s) 0.48 1.14 -1.01; Si(s) 1.67 -1.64 -0.36; Si(l) -1.03 -2.31 0.80; Si(l) 1.45 -1.88 2.20; Si(l) -2.20 0.17 0.01; Si(l) 2.44 0.81 0.62; Si(l) -1.03 2.38 0.42"}, "doubts": ["Some of these results are doubtful; see the notes after them."], "notes_on_the_results": {"doubts": ["The layer itself may not last. In rev-vdW-DF2 a structure of it in which a copy rose out of contact with the slab lay 0.34 eV lower, and was set aside."]}, "run_times": ["a search for a fragment's layers with the learned potential PET-MAD (120 atoms): 3,167 s on 16 vCPUs (AMD EPYC).", "anneals by molecular dynamics, and relaxations with a learned potential, and not DFT (111 atoms): 125 s on one shared H100.", "relaxations with a learned potential, and not DFT, 2 runs (111 to 113 atoms): 2 to 12 s each on one shared H100.", "rev-vdW-DF2 relaxation of a slab in our DFT code, 10 runs (111 to 113 atoms): 98 to 461 s each on 16 vCPUs (AMD EPYC, Intel Xeon).", "rev-vdW-DF2 single point on a slab in our DFT code, with a search for lower electronic states, 4 runs (111 to 113 atoms): 102 to 619 s each on 16 vCPUs (AMD EPYC, Intel Xeon).", "a search for a fragment's poses with the learned potential PET-MAD (113 atoms): 391 s on 16 vCPUs (Intel Xeon).", "r²SCAN+rVV10 single point on a slab in our DFT code, with a search for lower electronic states, 2 runs (111 to 113 atoms): 198 to 468 s each on 16 vCPUs (AMD EPYC, Intel Xeon).", "optB88-vdW single point on a slab in our DFT code, with a search for lower electronic states, 2 runs (111 to 113 atoms): 78 to 144 s each on 16 vCPUs (AMD EPYC).", "RPBE single point on a slab in our DFT code, with a search for lower electronic states, 2 runs (111 to 113 atoms): 93 to 121 s each on 16 vCPUs (AMD EPYC, Intel Xeon).", "rev-vdW-DF2 force constants of an adsorbate by finite differences in our DFT code (113 atoms): 343 s on 16 vCPUs (AMD EPYC)."]}